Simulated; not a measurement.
{"formula": "ZrNbAs", "space_group": "Pmmn", "property": "electric field gradients and quadrupole couplings", "method": {"name": "r²SCAN", "program": "dft", "known_error": "In our tests on 74 crystals, 83 quadrupole couplings of various elements lay typically 10% from the measured ones, and within 25% four times in five, though small ones can be far off."}, "notes": ["The gradients are for atoms at rest. Vzz is the tensor's principal value of largest size. A coupling is the size of eQVzz/h, for the isotope's tabulated quadrupole moment Q (Stone, IAEA, INDC(NDS)-0833, 2021)."], "caution": "Some of these results are doubtful; see the notes after them.", "structure": {"origin_choice": 2, "cell": {"a": 3.658, "b": 4.058, "c": 7.428}, "sites": [["Zr", "2a", 0.25, 0.25, 0.142], ["Nb", "2b", 0.25, 0.75, 0.5061], ["As", "2a", 0.25, 0.25, 0.7679]], "relaxed_in": "r²SCAN", "starting_structure": "a calculated one from the Alexandria database"}, "values": {"sites": {"Zr": {"Vzz_1e21_V_per_m2": -7.55, "asymmetry": 0.12, "isotope": "91Zr", "quadrupole_coupling_size_MHz": 32.2, "highest_NQR_line_MHz": 9.62}, "Nb": {"Vzz_1e21_V_per_m2": 3.5, "asymmetry": 0.29, "isotope": "93Nb", "quadrupole_coupling_size_MHz": 27.1, "highest_NQR_line_MHz": 4.49}, "As": {"Vzz_1e21_V_per_m2": 1.4, "asymmetry": 0.82, "Vzz_axis": "along b", "isotope": "75As", "quadrupole_coupling_size_MHz": 10.5, "highest_NQR_line_MHz": 5.83}}}, "ground_state": {"method": "r²SCAN", "program": "dft", "energy_above_hull_meV_per_atom": 61, "magnetic_order": "none"}, "notes_on_the_results": {"notes": ["By Löwdin's projections, As's p orbital along the axis of Vzz holds 1.25 electrons, and the two across it 1.26 each on average. These counts move charge from anions to cations, so they compare only between sites with like neighbours, and to about 0.03 electron. In our tests an imbalance of under 0.2 electron followed the gradient poorly.", "At Zr and Nb, a coarser mesh of k-points may change the gradient by up to a quarter, or by 0.04 × 10²¹ V/m² where it is small.", "Where the asymmetry is near 1, Vzz's sign and axis say little.", "The remaining notes are on the crystal's structure and ground state.", "The crystal lies 61 meV per atom above another structure of this formula, one built by analogy with a form of ZrNbP, in space group Pnma."]}, "run_times": {"this_property": ["r²SCAN single point with electric field gradients (6 atoms, 3,570 k-points): 39 s on 16 vCPUs (Intel Xeon).", "r²SCAN single point with electric field gradients (6 atoms, 1,584 k-points): 20 s on 4 vCPUs (AMD EPYC).", "r²SCAN single point (6 atoms, 800 k-points): 20 s on 4 vCPUs (Intel Xeon).", "Together these used 13 vCPU-minutes."]}}